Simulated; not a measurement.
{"formula": "Li2DyTmSe4", "space_group": "P2/m", "property": "electric field gradients and quadrupole couplings", "method": {"name": "r²SCAN", "program": "our DFT code", "known_error": "In our tests on 74 crystals, 83 quadrupole couplings of various elements lay typically 10% from the measured ones, and within 25% four times in five, though small ones can be far off."}, "notes": ["The gradients are for atoms at rest. Vzz is the tensor's principal value of largest size. A coupling is the size of eQVzz/h, for the isotope's tabulated quadrupole moment Q (Stone, IAEA, INDC(NDS)-0833, 2021). A site's number counts its element's sites in the structure's order.", "Any hyperfine field from the 4f moments of Dy and Tm is left out.", "The remaining notes are on the crystal's structure and ground state.", "Dy and Tm are calculated as trivalent, with their 4f electrons held in the core, so those moments and levels are left out. Their PAW files are pslibrary's, regenerated with an added f projector that was set by agreement with VASP.", "Tm's empty 4f level may really lie below the conduction band, and narrow the gap.", "The gap in r²SCAN is usually too narrow, unless a real 4f level lies inside it."], "values": {"sites": {"Li1": {"Vzz_1e21_V_per_m2": 0.01, "asymmetry": 0.18, "Vzz_axis": "along a", "isotope": "7Li", "quadrupole_coupling_size_MHz": 0.0094, "highest_NQR_line_MHz": 0.0047}, "Li2": {"Vzz_1e21_V_per_m2": 0.007, "asymmetry": 0.5, "Vzz_axis": "at 46° to its shortest bond (to Se)", "isotope": "7Li", "quadrupole_coupling_size_MHz": 0.0064, "highest_NQR_line_MHz": 0.0033}, "Dy": {"Vzz_1e21_V_per_m2": null}, "Tm": {"Vzz_1e21_V_per_m2": null}, "Se1": {"Vzz_1e21_V_per_m2": 0.82, "asymmetry": 0.02}, "Se2": {"Vzz_1e21_V_per_m2": -0.86, "asymmetry": 0.79}}}, "structure": {"cell": {"a": 6.882, "b": 4.028, "c": 6.977, "beta": 109.75}, "sites": [["Li", "1a", 0, 0, 0], ["Li", "1f", 0, 0.5, 0.5], ["Dy", "1e", 0.5, 0.5, 0], ["Tm", "1g", 0.5, 0, 0.5], ["Se", "2m", 0.2494, 0, 0.7469], ["Se", "2n", 0.2509, 0.5, 0.2533]], "relaxed_in": "r²SCAN", "starting_structure": "a calculated one from the Alexandria database"}, "ground_state": {"method": "r²SCAN", "program": "our DFT code", "energy_above_hull_meV_per_atom": 1, "magnetic_order_without_4f_moments": "none"}, "notes_on_the_results": {"notes": ["In 10²¹ V/m², Vzz comes out as +1.09 (asymmetry 0.35) at Dy and +0.74 (asymmetry 0.12) at Tm. That isn't given as a value, since the 4f electrons are frozen as a round shell, which leaves out their own gradient."]}, "run_times": {"this_property": ["Our DFT code, r²SCAN single point with electric field gradients (8 atoms, 224 k-points): 23 s on 4 vCPUs (Intel Xeon)."]}}